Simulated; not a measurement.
{"formula": "CsAlP2Se7", "space_group": "C2", "property": "Bader charges", "method": {"name": "r²SCAN+rVV10, with Bader's analysis of the density", "program": "our DFT code", "known_error": "In our tests on over 100 crystals, our DFT code's and VASP's mean charges of an element differed by 0.01 e in the median, and by about 0.3 e at most, in perchlorates, where our DFT code's match a calculation with all the electrons."}, "notes": ["Sites are numbered by element in the order of the structure's list, and are given only where an element's atoms differ by 0.05 e or more.", "A Bader charge is not an oxidation state: in a salt it's usually smaller, and in an alloy it also counts how the atoms share the space.", "Our own script averages the atoms' charges, and gives any maximum of the density on a bond between two like atoms of a non-metal or metalloid to those atoms.", "The remaining notes are on the crystal's structure and ground state.", "The gap in r²SCAN+rVV10 is typically 20 to 30% too narrow, by our tests."], "values": {"mean_charges_e": {"Cs": 0.83, "Al": 2.23, "P": 0.53, "Se": -0.59}, "charges_of_unlike_sites_e": {"Se1": -0.27, "Se2": -0.65, "Se3": -0.65, "Se4": -0.63}, "mean_basin_volumes_Å3": {"Cs": 38.8, "Al": 5.6, "P": 15.0, "Se": 34.3}}, "structure": {"cell": {"a": 9.105, "b": 10.095, "c": 6.937, "beta": 97.73}, "sites": [["Cs", "2a", 0, 0, 0], ["Al", "2b", 0, 0.5824, 0.5], ["P", "4c", 0.2008, 0.2327, 0.575], ["Se", "2b", 0, 0.0947, 0.5], ["Se", "4c", 0.141, 0.4101, 0.726], ["Se", "4c", 0.156, 0.6063, 0.2229], ["Se", "4c", 0.1806, 0.7544, 0.6771]], "relaxed_in": "r²SCAN+rVV10", "starting_structure": "a calculated one from the Open Quantum Materials Database"}, "ground_state": {"method": "r²SCAN+rVV10", "program": "our DFT code", "energy_above_hull_meV_per_atom": 0, "magnetic_order": "none"}, "run_times": {"this_property": ["Our DFT code, r²SCAN+rVV10 single point with Bader charges (11 atoms, 128 k-points): 16 s on 16 vCPUs (Intel Xeon)."]}}